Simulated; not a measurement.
{"material": "amorphous SiO₂/largely crystalline HfO₂ with an oxide layer of Tl", "family": "dipole layers between amorphous silica and largely crystalline hafnia", "design": {"dopant": "Tl", "codopant": null, "share": 50}, "added_cations_1e14_per_cm2": {"Tl": 7.26}, "method": "Learned potentials made this structure. NEP89 quenched the two films, and PET-MAD relaxed them, and then, with every mass set to 25 u, melted the middle of the stack at 5000 K, held it at 3200 K for 4.5 ps, cooled it to 1400 K in 9 ps and then to 100 K, and relaxed it. r²SCAN at 500 eV (PAW, Γ point, dipole correction) then relaxed it for up to 12 steps, towards 0.12 eV/Å. Atoms tagged 0 stayed where the potentials put them, and those tagged 2 moved as one body. The undoped stacks' and crystalline oxides' values were calculated beforehand in the DFT code, with the same PAW files. A threshold shift is the vacuum step of a blank, which is the same stack with a layer of HfO₂, less this stack's.", "check_against_measurements": "This method missed its check: for six elements, differences between mean shifts were 0.32 V off, where 0.25 was allowed and predicting no change gives 0.44. That supports a large change's direction, and not its size. The other quantities are unchecked. No measured shift was compared for Tl.", "limits": "There is no silicon channel, gate metal or fixed charge, and the layer was put at the interface by hand. The potentials have no explicit long-range electrostatics. PET-MAD's energies favour large dipoles more than r²SCAN's do, so it probably exaggerates differences between layers. The slab's free faces can set its gap. The melt's height is fixed by an assumed volume for each oxide, which the added thickness mostly repeats.", "note": "This is one small glass. Its step scatters from glass to glass by 0.6 to 1.2 V, depending on the layer, so only the mean of many is a prediction. A state's shares are as the DFT code divides it among the atoms, and another division would give other shares.", "zero_of_the_shifts": "The blank only adds HfO₂ to HfO₂, which should shift nothing, yet its vacuum step lies 0.26 ± 0.05 V from that of the stack with no layer, for an unknown cause. So the zero of these shifts is unsure by about that much, and those from the blank were mostly more negative than the measured ones.", "threshold_shift_of_all_cells_V": {"mean": -1.111, "standard_error": 0.082, "cells": 122, "mean_from_the_stack_with_no_layer": -0.859}, "r2SCAN": {"vacuum_step_hafnia_less_silica_eV": -1.343, "slab_gap_eV": 3.379, "highest_filled_state_shares": {"O": 0.55, "Si": 0.02, "Hf": 0.03, "Tl": 0.4}, "lowest_empty_state_shares": {"O": 0.34, "Si": 0.01, "Hf": 0.16, "Tl": 0.49}, "threshold_shift_V": -0.25, "largest_force_left_eV_per_angstrom": 0.092, "dopants": {"Tl": {"effective_coordination_number": 3.44, "oxygen_bond_angstrom": 2.624, "share_of_its_oxygens_on_Si": 0.33, "share_of_its_oxygens_on_Hf": 0.79}}, "Si_O_Si_bridges": 45, "oxygens_on_one_Si": 6, "O_O_bonds": 0}, "structure_from_the_learned_potentials": {"cell_angstrom": [10.5, 10.5, 29.0], "elements": "O O O Si O Si O Si O O O Si Si O Si O Si O O Si O O O Si Si O O O Si Si O Si O Si O Si O Si O Si O O Si O Si O O O O Si O O O O O O O O O O Si O Si O Si O O O O O Si O O O O O Hf O Hf Hf Hf Hf O O O O Hf O O Hf O O Hf O O Hf O O Hf O O O Hf O O O O Hf O Hf Hf O O O Hf O Hf O Hf O Hf O O Hf O O O O O O O O O O Hf Hf O Hf O Hf O O Hf O Tl Tl Tl O O Tl Tl Tl O O Tl Tl", "tags": "000101100101110000010110110111000110101010011011010010101100001101010001111121112211212122222212221121112121221222111212111222212112112122122112111111111111", "positions_angstrom": [[5.747, 2.725, 7.57], [1.735, 3.892, 5.601], [0.318, 4.396, 7.748], [6.131, 3.244, 9.031], [6.294, 5.914, 7.43], [5.33, 1.732, 11.368], [1.492, 4.538, 12.625], [0.259, 4.372, 6.12], [9.318, 0.576, 5.34], [8.667, 6.54, 14.665], [5.131, 6.697, 5.334], [10.199, 8.089, 11.414], [1.063, 4.872, 9.157], [9.279, 1.526, 12.454], [8.843, 1.992, 6.0], [10.344, 5.91, 5.717], [7.461, 5.685, 8.532], [9.013, 8.357, 5.979], [1.593, 8.544, 7.704], [7.219, 6.94, 11.365], [6.5, 4.325, 5.379], [5.781, 9.124, 9.497], [10.119, 9.588, 12.0], [5.953, 2.95, 5.981], [1.722, 7.871, 9.14], [6.997, 5.843, 12.546], [3.918, 0.04, 8.566], [10.492, 5.049, 10.376], [0.251, 5.274, 12.001], [4.302, 8.987, 8.868], [9.634, 3.344, 5.51], [9.035, 6.769, 6.181], [1.346, 0.962, 8.372], [3.704, 3.868, 10.626], [5.266, 0.127, 11.62], [6.416, 5.857, 5.801], [0.425, 8.254, 9.989], [2.049, 9.017, 6.221], [6.278, 2.002, 10.053], [10.226, 0.905, 8.403], [6.961, 6.402, 9.884], [4.352, 7.884, 7.673], [3.193, 3.701, 6.329], [1.78, 6.295, 8.889], [8.195, 5.398, 13.672], [0.735, 9.336, 5.364], [3.111, 8.396, 9.848], [5.925, 2.5, 12.632], [9.304, 1.963, 7.569], [6.307, 9.583, 10.961], [8.743, 6.346, 7.754], [9.842, 10.011, 7.676], [9.384, 4.814, 12.746], [4.4, 3.028, 5.416], [8.718, 7.485, 11.327], [3.531, 5.275, 6.81], [4.915, 4.18, 9.564], [2.292, 4.009, 9.819], [7.236, 1.981, 5.665], [2.794, 10.474, 6.328], [9.833, 9.723, 6.076], [7.792, 6.409, 5.226], [9.245, 0.368, 11.376], [7.779, 10.209, 11.024], [3.943, 6.858, 6.436], [9.84, 0.892, 9.96], [7.516, 4.09, 8.849], [0.483, 6.93, 12.251], [2.828, 7.73, 5.623], [3.059, 2.506, 7.451], [2.815, 0.906, 7.681], [6.252, 8.174, 11.789], [7.142, 10.317, 19.262], [4.138, 10.235, 18.825], [2.522, 5.205, 16.527], [2.222, 8.153, 20.132], [0.42, 5.588, 23.344], [4.727, 5.55, 18.278], [2.066, 4.308, 18.21], [0.376, 1.897, 19.56], [2.172, 8.252, 22.239], [7.419, 5.589, 23.344], [0.683, 2.923, 17.911], [2.248, 10.04, 16.342], [7.421, 6.841, 21.76], [1.812, 0.492, 19.395], [9.17, 8.252, 22.242], [3.724, 2.685, 17.985], [7.418, 4.117, 21.956], [5.667, 3.001, 22.246], [0.419, 9.367, 21.956], [9.168, 4.441, 23.771], [7.421, 0.336, 23.35], [7.418, 1.59, 21.768], [3.821, 2.273, 11.031], [0.42, 0.335, 23.35], [5.674, 9.689, 23.771], [2.17, 4.439, 23.773], [4.197, 6.34, 16.528], [2.191, 2.91, 20.127], [7.422, 9.37, 21.952], [5.542, 7.999, 19.804], [8.966, 9.297, 18.692], [2.255, 5.586, 19.78], [5.665, 1.633, 23.722], [7.739, 8.595, 17.399], [2.168, 6.881, 23.711], [0.596, 6.959, 19.592], [5.67, 6.884, 23.713], [3.918, 5.588, 23.342], [5.373, 2.316, 16.889], [3.916, 4.115, 21.953], [9.168, 9.687, 23.774], [9.171, 1.631, 23.722], [2.247, 9.456, 18.117], [9.249, 7.918, 20.114], [5.402, 4.247, 13.662], [2.167, 1.629, 23.724], [5.809, 9.265, 18.024], [5.667, 4.443, 23.768], [3.706, 1.525, 19.667], [3.136, 7.608, 17.846], [4.742, 5.857, 14.648], [2.168, 2.998, 22.248], [0.419, 6.84, 21.758], [3.92, 6.841, 21.758], [2.172, 9.686, 23.769], [7.096, 2.698, 17.81], [9.172, 6.882, 23.716], [9.446, 0.725, 18.768], [5.28, 8.061, 16.487], [0.419, 1.588, 21.766], [0.268, 5.582, 18.241], [5.618, 0.399, 16.733], [9.168, 3.0, 22.247], [3.864, 6.848, 19.618], [3.917, 1.59, 21.766], [5.672, 8.252, 22.239], [0.346, 8.544, 18.195], [3.922, 0.336, 23.349], [3.924, 9.368, 21.955], [9.112, 2.884, 20.152], [7.497, 1.762, 19.545], [0.42, 4.115, 21.956], [0.516, 7.042, 15.595], [3.246, 6.882, 12.741], [7.249, 8.558, 14.869], [5.609, 2.372, 20.087], [4.905, 3.066, 15.164], [7.791, 1.619, 14.268], [7.38, 5.847, 19.443], [3.942, 10.083, 14.784], [7.334, 4.218, 14.363], [4.151, 4.676, 11.978], [1.19, 2.249, 13.297], [9.201, 4.075, 16.816]]}, "structure_after_r2SCAN": {"cell_angstrom": [10.5, 10.5, 29.0], "elements": "O O O Si O Si O Si O O O Si Si O Si O Si O O Si O O O Si Si O O O Si Si O Si O Si O Si O Si O Si O O Si O Si O O O O Si O O O O O O O O O O Si O Si O Si O O O O O Si O O O O O Hf O Hf Hf Hf Hf O O O O Hf O O Hf O O Hf O O Hf O O Hf O O O Hf O O O O Hf O Hf Hf O O O Hf O Hf O Hf O Hf O O Hf O O O O O O O O O O Hf Hf O Hf O Hf O O Hf O Tl Tl Tl O O Tl Tl Tl O O Tl Tl", "tags": "000101100101110000010110110111000110101010011011010010101100001101010001111121112211212122222212221121112121221222111212111222212112112122122112111111111111", "positions_angstrom": [[5.747, 2.725, 7.57], [1.735, 3.892, 5.601], [0.318, 4.396, 7.748], [6.125, 3.25, 9.032], [6.294, 5.914, 7.43], [5.278, 1.715, 11.339], [1.393, 4.518, 12.635], [0.259, 4.372, 6.12], [9.318, 0.576, 5.34], [8.408, 6.49, 14.68], [5.131, 6.697, 5.334], [10.153, 8.088, 11.409], [1.023, 4.88, 9.165], [9.196, 1.525, 12.444], [8.843, 1.992, 6.0], [10.344, 5.91, 5.717], [7.461, 5.685, 8.532], [9.013, 8.357, 5.979], [1.593, 8.544, 7.704], [7.17, 6.947, 11.341], [6.5, 4.325, 5.379], [5.781, 9.126, 9.458], [10.074, 9.586, 11.996], [5.953, 2.95, 5.981], [1.704, 7.877, 9.145], [6.887, 5.835, 12.487], [3.918, 0.04, 8.566], [10.44, 5.05, 10.375], [0.162, 5.268, 12.009], [4.291, 8.986, 8.861], [9.634, 3.344, 5.51], [9.035, 6.769, 6.181], [1.346, 0.962, 8.372], [3.661, 3.839, 10.572], [5.226, 0.11, 11.582], [6.416, 5.857, 5.801], [0.401, 8.251, 9.993], [2.049, 9.017, 6.221], [6.264, 2.014, 10.06], [10.226, 0.905, 8.403], [6.933, 6.413, 9.858], [4.352, 7.884, 7.673], [3.193, 3.701, 6.329], [1.757, 6.298, 8.912], [8.031, 5.361, 13.631], [0.735, 9.336, 5.364], [3.1, 8.398, 9.844], [5.807, 2.47, 12.633], [9.304, 1.963, 7.569], [6.284, 9.584, 10.926], [8.743, 6.346, 7.754], [9.842, 10.011, 7.676], [9.28, 4.838, 12.748], [4.4, 3.028, 5.416], [8.673, 7.478, 11.327], [3.531, 5.275, 6.81], [4.889, 4.176, 9.539], [2.243, 3.993, 9.794], [7.236, 1.981, 5.665], [2.794, 10.474, 6.328], [9.833, 9.723, 6.076], [7.792, 6.409, 5.226], [9.206, 0.37, 11.368], [7.755, 10.2, 10.98], [3.943, 6.858, 6.436], [9.838, 0.883, 9.96], [7.516, 4.09, 8.849], [0.425, 6.923, 12.252], [2.828, 7.73, 5.623], [3.059, 2.506, 7.451], [2.815, 0.906, 7.681], [6.201, 8.179, 11.752], [6.525, 10.358, 19.13], [3.536, 10.329, 18.72], [2.046, 5.242, 16.42], [1.596, 8.225, 20.008], [-0.226, 5.66, 23.229], [4.238, 5.655, 18.215], [1.435, 4.376, 18.088], [-0.266, 1.977, 19.436], [1.525, 8.325, 22.124], [6.773, 5.661, 23.229], [0.037, 3.011, 17.793], [1.702, 10.119, 16.226], [6.774, 6.914, 21.645], [1.183, 0.579, 19.249], [8.523, 8.324, 22.127], [3.095, 2.744, 17.855], [6.772, 4.19, 21.841], [5.02, 3.074, 22.131], [-0.228, 9.44, 21.841], [8.522, 4.513, 23.656], [6.775, 0.409, 23.235], [6.771, 1.663, 21.653], [3.781, 2.242, 10.945], [-0.227, 0.408, 23.235], [5.028, 9.762, 23.656], [1.523, 4.511, 23.659], [3.717, 6.356, 16.446], [1.547, 2.999, 20.002], [6.776, 9.442, 21.838], [4.914, 8.081, 19.731], [8.358, 9.358, 18.552], [1.655, 5.654, 19.656], [5.018, 1.706, 23.608], [7.111, 8.58, 17.32], [1.522, 6.954, 23.597], [-0.017, 7.045, 19.472], [5.023, 6.956, 23.599], [3.272, 5.661, 23.227], [4.752, 2.296, 16.791], [3.27, 4.188, 21.839], [8.521, 9.76, 23.659], [8.525, 1.704, 23.608], [1.664, 9.532, 18.0], [8.631, 8.016, 19.995], [5.21, 4.206, 13.636], [1.521, 1.701, 23.61], [5.188, 9.311, 17.92], [5.021, 4.515, 23.653], [3.062, 1.612, 19.555], [2.6, 7.69, 17.743], [4.547, 5.802, 14.678], [1.521, 3.071, 22.134], [-0.227, 6.913, 21.644], [3.274, 6.914, 21.644], [1.526, 9.759, 23.654], [6.45, 2.683, 17.702], [8.526, 6.954, 23.601], [8.816, 0.79, 18.67], [4.682, 8.128, 16.342], [-0.227, 1.661, 21.652], [-0.272, 5.708, 18.068], [5.013, 0.392, 16.588], [8.521, 3.073, 22.133], [3.253, 6.913, 19.517], [3.27, 1.662, 21.652], [5.026, 8.325, 22.125], [-0.25, 8.626, 18.072], [3.275, 0.408, 23.234], [3.278, 9.441, 21.841], [8.469, 2.961, 20.032], [6.87, 1.802, 19.448], [-0.227, 4.188, 21.842], [0.171, 7.153, 15.532], [3.165, 6.887, 12.674], [6.734, 8.421, 14.806], [4.97, 2.438, 19.971], [4.506, 3.018, 15.025], [7.669, 1.53, 14.242], [6.769, 5.987, 19.317], [3.398, 10.046, 14.669], [7.158, 4.16, 14.281], [4.055, 4.647, 11.935], [1.193, 2.205, 13.195], [8.473, 4.254, 16.821]]}, "run_times": ["melt and quench of 2 cells with the learned potential PET-MAD, 64 runs (156 atoms): 1,839 to 5,260 s each on 4 vCPUs (AMD EPYC, Intel Xeon).", "r²SCAN relaxation, 122 runs (156 atoms): 89 to 1,435 s each on 16 vCPUs (AMD EPYC, Intel Xeon).", "HSE06 single point, 4 runs (156 atoms): 441 to 870 s each on 16 vCPUs (AMD EPYC, Intel Xeon)."]}